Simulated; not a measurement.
{"material": "amorphous SiO₂/largely crystalline HfO₂ with an oxide layer of 75% Na and 25% Ga", "family": "dipole layers between amorphous silica and largely crystalline hafnia", "design": {"dopant": "Ga", "codopant": "Na", "share": 75}, "added_cations_1e14_per_cm2": {"Ga": 1.81, "Na": 5.44}, "method": "Learned potentials made this structure. NEP89 quenched the two films, and PET-MAD relaxed them, and then, with every mass set to 25 u, melted the middle of the stack at 5000 K, held it at 3200 K for 4.5 ps, cooled it to 1400 K in 9 ps and then to 100 K, and relaxed it. r²SCAN at 500 eV (PAW, Γ point, dipole correction) then relaxed it for up to 12 steps, towards 0.12 eV/Å. Atoms tagged 0 stayed where the potentials put them, and those tagged 2 moved as one body. The undoped stacks' and crystalline oxides' values were calculated beforehand in the DFT code, with the same PAW files. A threshold shift is the vacuum step of a blank, which is the same stack with a layer of HfO₂, less this stack's.", "check_against_measurements": "This method missed its check: for six elements, differences between mean shifts were 0.32 V off, where 0.25 was allowed and predicting no change gives 0.44. That supports a large change's direction, and not its size. The other quantities are unchecked. No measured shift was compared for Ga. No measured shift was compared for Na.", "limits": "There is no silicon channel, gate metal or fixed charge, and the layer was put at the interface by hand. The potentials have no explicit long-range electrostatics. PET-MAD's energies favour large dipoles more than r²SCAN's do, so it probably exaggerates differences between layers. The slab's free faces can set its gap. The melt's height is fixed by an assumed volume for each oxide, which the added thickness mostly repeats.", "note": "This is one small glass. Its step scatters from glass to glass by 0.6 to 1.2 V, depending on the layer, so only the mean of many is a prediction. A state's shares are as the DFT code divides it among the atoms, and another division would give other shares.", "zero_of_the_shifts": "The blank only adds HfO₂ to HfO₂, which should shift nothing, yet its vacuum step lies 0.26 ± 0.05 V from that of the stack with no layer, for an unknown cause. So the zero of these shifts is unsure by about that much, and those from the blank were mostly more negative than the measured ones.", "threshold_shift_of_all_cells_V": {"mean": -1.174, "standard_error": 0.081, "cells": 125, "mean_from_the_stack_with_no_layer": -0.91}, "r2SCAN": {"vacuum_step_hafnia_less_silica_eV": -0.683, "slab_gap_eV": 4.215, "highest_filled_state_shares": {"O": 0.95, "Si": 0.0, "Hf": 0.04, "Na": 0.0, "Ga": 0.0}, "lowest_empty_state_shares": {"O": 0.52, "Si": 0.02, "Hf": 0.29, "Na": 0.1, "Ga": 0.07}, "threshold_shift_V": -0.961, "largest_force_left_eV_per_angstrom": 0.077, "dopants": {"Ga": {"effective_coordination_number": 3.88, "oxygen_bond_angstrom": 1.844, "share_of_its_oxygens_on_Si": 0.25, "share_of_its_oxygens_on_Hf": 0.75}, "Na": {"effective_coordination_number": 4.04, "oxygen_bond_angstrom": 2.415, "share_of_its_oxygens_on_Si": 0.33, "share_of_its_oxygens_on_Hf": 0.81}}, "Si_O_Si_bridges": 43, "oxygens_on_one_Si": 10, "O_O_bonds": 0}, "structure_from_the_learned_potentials": {"cell_angstrom": [10.5, 10.5, 28.0], "elements": "O Si Si O O Si Si O O Si O O Si O O O O O Si O O O O O O O O O Si O O Si O O O Si Si O O O Si O O O Si O O Si O O Si Si Si O Si O O O O Si O O Si Si Si O Si Si O O O O O O Hf O Hf Hf O O O O Hf Hf O Hf O O O O O O Hf Hf O O Hf Hf O O Hf O O Hf Hf O O O O Hf Hf O O Hf O O Hf O O O O O Hf O O Hf O Hf O Hf O O O O Hf O O O Hf O O O O Hf O Na O O Na Na O Na Na O Ga O Na Ga", "tags": "01110100000101101000111101010101000000001111011110100011100101011101100111221122212122111222121122112212222111121121112212121211122222121122112111111111111111", "positions_angstrom": [[0.079, 10.281, 7.664], [7.907, 3.067, 11.558], [7.182, 5.819, 10.681], [1.271, 3.921, 9.879], [1.404, 2.57, 7.461], [6.76, 3.449, 9.05], [5.028, 10.358, 7.029], [2.867, 2.865, 5.35], [10.083, 4.404, 7.684], [9.795, 4.608, 6.073], [2.537, 8.238, 8.433], [7.967, 2.812, 9.942], [1.362, 2.436, 5.839], [8.802, 9.154, 12.207], [2.702, 0.24, 9.696], [9.0, 10.304, 5.505], [8.238, 7.047, 10.572], [5.268, 10.115, 8.608], [1.043, 3.939, 8.26], [8.203, 4.44, 5.722], [8.529, 9.416, 9.526], [5.768, 6.4, 11.243], [1.392, 0.536, 12.007], [0.802, 9.01, 10.209], [4.459, 1.349, 6.725], [9.333, 10.481, 14.294], [0.972, 0.906, 5.449], [4.109, 8.631, 10.589], [0.024, 10.211, 6.027], [2.261, 5.199, 12.08], [4.045, 9.175, 6.496], [5.134, 2.169, 11.152], [6.815, 3.069, 7.505], [0.403, 8.743, 5.506], [2.076, 5.134, 7.866], [9.358, 0.05, 8.717], [3.682, 5.298, 8.088], [0.218, 3.483, 5.312], [10.279, 6.094, 5.623], [7.656, 1.917, 5.386], [5.216, 7.914, 11.556], [10.469, 5.552, 13.449], [7.8, 4.723, 11.738], [3.831, 2.673, 11.909], [0.621, 7.326, 6.246], [3.619, 5.333, 9.739], [6.441, 2.534, 12.086], [4.218, 10.126, 9.908], [6.508, 8.859, 11.278], [2.228, 7.192, 6.035], [8.322, 9.303, 13.812], [4.264, 2.882, 6.196], [7.805, 0.562, 6.25], [8.265, 0.832, 7.796], [1.213, 0.137, 10.444], [5.39, 2.884, 9.712], [6.872, 5.069, 9.271], [6.435, 10.212, 6.246], [4.238, 3.925, 7.454], [1.402, 4.784, 13.427], [4.31, 6.599, 7.334], [1.258, 6.542, 10.124], [3.308, 7.849, 7.044], [2.134, 5.217, 10.472], [1.144, 7.811, 9.137], [10.339, 0.827, 9.821], [7.058, 3.302, 5.934], [8.047, 8.644, 10.863], [2.15, 5.275, 14.785], [5.545, 3.432, 5.317], [0.199, 7.421, 7.83], [9.095, 2.356, 12.296], [9.968, 7.267, 18.913], [3.739, 0.942, 16.625], [4.369, 3.709, 21.162], [0.487, 3.712, 22.636], [5.496, 0.159, 15.549], [3.289, 1.962, 18.252], [5.784, 5.464, 20.679], [3.255, 5.459, 20.874], [2.929, 0.208, 22.685], [3.749, 3.031, 14.641], [7.033, 1.958, 22.262], [8.748, 5.637, 18.307], [8.506, 5.459, 20.874], [7.034, 8.957, 22.263], [6.854, 9.736, 14.329], [1.92, 8.728, 14.56], [4.477, 5.235, 16.713], [8.178, 7.207, 22.686], [5.738, 3.712, 22.634], [5.782, 1.962, 20.677], [2.038, 10.106, 16.113], [1.784, 8.956, 22.264], [7.22, 4.174, 17.816], [9.775, 3.838, 19.013], [1.784, 5.458, 22.265], [4.37, 7.209, 21.164], [9.693, 0.095, 19.067], [1.493, 0.946, 18.026], [1.783, 1.958, 22.262], [0.488, 0.212, 22.636], [6.162, 9.876, 17.29], [9.621, 3.709, 21.162], [9.62, 7.21, 21.163], [0.487, 7.213, 22.638], [0.533, 1.962, 20.679], [7.115, 6.641, 18.314], [9.409, 3.131, 15.002], [8.853, 5.811, 14.586], [5.506, 5.371, 18.362], [3.256, 8.958, 20.874], [6.338, 1.913, 15.725], [7.711, 3.191, 16.114], [8.179, 0.207, 22.685], [2.219, 3.454, 17.354], [0.474, 9.014, 18.577], [4.403, 3.626, 19.025], [2.928, 7.206, 22.687], [3.255, 1.96, 20.873], [8.786, 1.812, 17.254], [8.505, 8.959, 20.874], [10.189, 1.786, 13.86], [2.93, 3.708, 22.688], [2.392, 8.88, 17.966], [9.619, 0.21, 21.161], [0.202, 9.349, 16.657], [2.878, 1.768, 13.452], [9.47, 5.751, 16.45], [4.369, 0.209, 21.162], [5.737, 0.213, 22.635], [0.535, 5.463, 20.68], [8.506, 1.96, 20.872], [5.737, 7.212, 22.638], [4.501, 8.983, 18.107], [0.534, 8.962, 20.678], [4.265, 0.252, 19.087], [4.03, 0.123, 13.962], [7.034, 5.458, 22.264], [5.784, 8.962, 20.68], [4.48, 7.146, 18.961], [7.245, 4.737, 14.794], [8.18, 3.708, 22.687], [10.296, 1.95, 18.446], [4.998, 0.578, 10.953], [0.601, 8.842, 12.717], [1.236, 3.158, 13.311], [4.625, 7.749, 13.038], [6.831, 1.168, 18.806], [1.02, 7.03, 15.724], [1.41, 1.062, 14.845], [5.306, 4.382, 13.506], [1.967, 5.157, 18.909], [4.106, 8.954, 16.007], [3.676, 8.757, 14.143], [8.64, 7.788, 14.379], [8.507, 10.035, 16.657], [3.174, 4.206, 15.931]]}, "structure_after_r2SCAN": {"cell_angstrom": [10.5, 10.5, 28.0], "elements": "O Si Si O O Si Si O O Si O O Si O O O O O Si O O O O O O O O O Si O O Si O O O Si Si O O O Si O O O Si O O Si O O Si Si Si O Si O O O O Si O O Si Si Si O Si Si O O O O O O Hf O Hf Hf O O O O Hf Hf O Hf O O O O O O Hf Hf O O Hf Hf O O Hf O O Hf Hf O O O O Hf Hf O O Hf O O Hf O O O O O Hf O O Hf O Hf O Hf O O O O Hf O O O Hf O O O O Hf O Na O O Na Na O Na Na O Ga O Na Ga", "tags": "01110100000101101000111101010101000000001111011110100011100101011101100111221122212122111222121122112212222111121121112212121211122222121122112111111111111111", "positions_angstrom": [[0.079, 10.281, 7.664], [7.984, 2.994, 11.512], [7.33, 5.764, 10.608], [1.285, 3.921, 9.876], [1.404, 2.57, 7.461], [6.821, 3.424, 9.042], [5.028, 10.358, 7.029], [2.867, 2.865, 5.35], [10.083, 4.404, 7.684], [9.795, 4.608, 6.073], [2.537, 8.238, 8.433], [8.009, 2.726, 9.899], [1.362, 2.436, 5.839], [8.937, 9.1, 12.096], [2.713, 0.205, 9.752], [9.0, 10.304, 5.505], [8.39, 6.988, 10.518], [5.268, 10.115, 8.608], [1.043, 3.939, 8.26], [8.203, 4.44, 5.722], [8.57, 9.349, 9.437], [5.893, 6.351, 11.07], [1.343, 0.499, 12.025], [0.802, 8.986, 10.201], [4.459, 1.349, 6.725], [9.421, 10.396, 14.23], [0.972, 0.906, 5.449], [4.18, 8.604, 10.571], [0.024, 10.211, 6.027], [2.362, 5.172, 12.068], [4.045, 9.175, 6.496], [5.196, 2.166, 11.137], [6.815, 3.069, 7.505], [0.403, 8.743, 5.506], [2.076, 5.134, 7.866], [9.358, 0.05, 8.717], [3.682, 5.298, 8.088], [0.218, 3.483, 5.312], [10.279, 6.094, 5.623], [7.656, 1.917, 5.386], [5.336, 7.838, 11.445], [10.555, 5.495, 13.274], [7.92, 4.66, 11.674], [3.895, 2.67, 11.889], [0.621, 7.326, 6.246], [3.642, 5.335, 9.727], [6.512, 2.503, 12.064], [4.244, 10.114, 9.922], [6.607, 8.802, 11.164], [2.228, 7.192, 6.035], [8.448, 9.218, 13.693], [4.264, 2.882, 6.196], [7.805, 0.562, 6.25], [8.265, 0.832, 7.796], [1.2, 0.104, 10.459], [5.439, 2.909, 9.712], [7.042, 5.031, 9.194], [6.435, 10.212, 6.246], [4.238, 3.925, 7.454], [1.457, 4.687, 13.358], [4.31, 6.599, 7.334], [1.291, 6.539, 10.139], [3.308, 7.849, 7.044], [2.169, 5.204, 10.472], [1.15, 7.792, 9.133], [10.338, 0.805, 9.826], [7.058, 3.302, 5.934], [8.149, 8.579, 10.786], [2.115, 5.108, 14.784], [5.545, 3.432, 5.317], [0.199, 7.421, 7.83], [9.165, 2.226, 12.192], [10.201, 7.182, 18.703], [3.978, 0.855, 16.455], [4.663, 3.597, 20.934], [0.781, 3.6, 22.409], [5.704, 0.08, 15.381], [3.549, 1.752, 18.145], [6.078, 5.352, 20.452], [3.549, 5.347, 20.646], [3.223, 0.096, 22.457], [3.81, 2.915, 14.634], [7.327, 1.846, 22.035], [8.975, 5.557, 18.139], [8.8, 5.348, 20.647], [7.328, 8.846, 22.035], [6.943, 9.622, 14.084], [2.12, 8.601, 14.389], [4.46, 5.073, 16.631], [8.472, 7.096, 22.459], [6.032, 3.6, 22.407], [6.076, 1.85, 20.449], [2.275, 9.98, 15.934], [2.078, 8.845, 22.036], [7.425, 4.026, 17.678], [10.019, 3.752, 18.801], [2.077, 5.346, 22.037], [4.664, 7.098, 20.936], [9.994, 0.057, 18.832], [1.815, 0.638, 17.947], [2.077, 1.846, 22.035], [0.782, 0.1, 22.408], [6.413, 9.802, 17.083], [9.915, 3.597, 20.935], [9.914, 7.099, 20.935], [0.781, 7.102, 22.411], [0.827, 1.851, 20.451], [7.312, 6.514, 18.025], [9.576, 3.113, 14.752], [8.96, 5.72, 14.447], [5.719, 5.222, 18.148], [3.55, 8.846, 20.647], [6.612, 1.807, 15.51], [7.958, 3.088, 15.963], [8.473, 0.096, 22.458], [2.148, 3.165, 17.34], [0.764, 8.973, 18.38], [4.618, 3.471, 18.801], [3.222, 7.094, 22.459], [3.549, 1.849, 20.646], [9.164, 1.764, 17.017], [8.799, 8.848, 20.647], [10.322, 1.654, 13.706], [3.223, 3.596, 22.46], [2.672, 8.704, 17.746], [9.913, 0.098, 20.934], [0.454, 9.205, 16.453], [2.975, 1.69, 13.399], [9.654, 5.636, 16.269], [4.663, 0.098, 20.934], [6.031, 0.102, 22.408], [0.828, 5.352, 20.452], [8.8, 1.848, 20.645], [6.031, 7.1, 22.41], [4.768, 8.828, 17.899], [0.828, 8.85, 20.451], [4.536, 0.103, 18.873], [4.131, 0.036, 13.841], [7.328, 5.346, 22.036], [6.078, 8.85, 20.452], [4.739, 7.004, 18.756], [7.363, 4.661, 14.732], [8.473, 3.596, 22.459], [10.716, 1.952, 18.161], [5.046, 0.572, 10.942], [0.721, 8.477, 12.588], [1.343, 3.066, 13.182], [4.817, 7.603, 12.938], [7.23, 1.126, 18.612], [1.098, 6.998, 15.626], [1.53, 0.98, 14.783], [5.417, 4.242, 13.645], [2.268, 5.138, 18.691], [4.368, 8.837, 15.821], [3.88, 8.646, 14.001], [8.776, 7.706, 14.247], [8.79, 9.967, 16.563], [3.132, 4.032, 15.909]]}, "run_times": ["melt and quench of 2 cells with the learned potential PET-MAD, 64 runs (158 atoms): 2,685 to 6,241 s each on 4 vCPUs (AMD EPYC, Intel Xeon).", "r²SCAN relaxation, 125 runs (158 atoms): 138 to 780 s each on 16 vCPUs (AMD EPYC, Intel Xeon).", "HSE06 single point, 4 runs (158 atoms): 514 to 1,085 s each on 16 vCPUs (AMD EPYC, Intel Xeon)."]}